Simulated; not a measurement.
{"formula": "K2TcI2Br4", "space_group": "C2/m", "property": "altermagnetism and spin splitting", "method": {"name": "r²SCAN+rVV10", "program": "dft", "known_error": "Its classing of a given order agreed with a second analysis for all 137 antiferromagnets in our tests, so it is as sure as the calculated order and structure."}, "notes": ["The values leave out spin–orbit coupling.", "The remaining notes are on the crystal's structure and ground state.", "Without a U, the gap in r²SCAN+rVV10 of a compound with moments on an open d shell can be several times too narrow.", "With spin–orbit coupling a gap in r²SCAN+rVV10 is usually too narrow, so it needn't be nearer the real one than the gap without.", "r²SCAN+rVV10 can choose the wrong magnetic order, or give one to a crystal that really has none."], "structure": {"cell": {"a": 13.023, "b": 7.387, "c": 7.544, "beta": 124.51}, "sites": [["K", "4i", 0.25, 0, 0.7836], ["Tc", "2a", 0, 0, 0], ["I", "4i", 0.2504, 0, 0.3169], ["Br", "8j", 0.0328, 0.2404, 0.7993]], "relaxed_in": "r²SCAN+rVV10", "starting_structure": "a calculated one from the Alexandria database"}, "values": {"is_altermagnet": false, "largest_spin_moment_within_a_sphere_μB": 2.21}, "ground_state": {"method": "r²SCAN+rVV10", "program": "dft", "energy_above_hull_meV_per_atom": 10, "magnetic_order": "antiferromagnetic"}, "notes_on_the_results": {"notes": ["In the calculated order, spins are parallel out to 7.39 Å, and opposed in all of the Tc–Tc pairs at 7.49 Å and in none at 7.54 Å. The real crystal's pattern can be another.", "It isn't an altermagnet, since a translation takes one spin's atoms to the other's, which makes the two spins' bands the same at every k-point. None of the orders that were searched is one."]}}